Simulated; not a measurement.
{"formula": "C6H6ONBr", "space_group": "P2_1", "property": "Bader charges", "method": {"name": "r²SCAN+rVV10, with Bader's analysis of the density", "program": "our DFT code", "known_error": "In our tests on over 100 crystals, our DFT code's and VASP's mean charges of an element differed by 0.01 e in the median, and by about 0.3 e at most, in perchlorates, where our DFT code's match a calculation with all the electrons."}, "notes": ["Sites are numbered by element in the order of the structure's list, and are given only where an element's atoms differ by 0.05 e or more.", "A Bader charge is not an oxidation state: in a salt it's usually smaller, and in an alloy it also counts how the atoms share the space.", "Our own script averages the atoms' charges, and gives any maximum of the density on a bond between two like atoms of a non-metal or metalloid to those atoms.", "The remaining notes are on the crystal's structure and ground state.", "In a crystal of molecules, the gap in r²SCAN+rVV10 was typically 35 to 45% narrower than by G₀W₀ in our tests."], "structure": {"cell": {"a": 3.865, "b": 8.901, "c": 9.002, "beta": 90.59}, "sites": [["C", "2a", 0.0235, 0, 0.3482], ["C", "2a", 0.0566, 0.6372, 0.8787], ["C", "2a", 0.1028, 0.5067, 0.7962], ["C", "2a", 0.1839, 0.6509, 0.0367], ["C", "2a", 0.1884, 0.1258, 0.4054], ["C", "2a", 0.2266, 0.2521, 0.3172], ["H", "2a", 0.0062, 0.3994, 0.5856], ["H", "2a", 0.0424, 0.1646, 0.892], ["H", "2a", 0.2393, 0.4123, 0.8448], ["H", "2a", 0.3375, 0.7541, 0.0454], ["H", "2a", 0.359, 0.3515, 0.3582], ["H", "2a", 0.2483, 0.4412, 0.1052], ["O", "2a", 0.3922, 0.5303, 0.0845], ["N", "2a", 0.1066, 0.2574, 0.1778], ["Br", "2a", 0.3631, 0.1228, 0.603]], "relaxed_in": "r²SCAN+rVV10", "starting_structure": "a measured one from the Crystallography Open Database"}, "values": {"mean_charges_e": {"C": 0.27, "H": 0.16, "O": -1.19, "N": -1.31, "Br": -0.06}, "charges_of_unlike_sites_e": {"C1": 0.01, "C2": 0.56, "C3": -0.01, "C4": 0.56, "C5": -0.12, "C6": 0.59, "H1": 0.09, "H2": 0.05, "H3": 0.08, "H4": 0.04, "H5": 0.09, "H6": 0.61}, "mean_basin_volumes_Å3": {"C": 9.5, "H": 5.4, "O": 16.2, "N": 15.3, "Br": 33.6}}, "ground_state": {"method": "r²SCAN+rVV10", "program": "our DFT code", "energy_above_hull_meV_per_atom": 318, "magnetic_order": "none"}, "notes_on_the_results": {"notes": ["The remaining notes are on the crystal's structure and ground state.", "Its volume ends 7% smaller than in the measured structure from which it began. The calculation leaves out thermal and zero-point expansion.", "Another structure of this formula, in space group Pbca, made of separate C₆H₆ONBr molecules whose atoms are bonded differently, lies 35 meV per atom below the crystal."]}, "run_times": {"this_property": ["Our DFT code, r²SCAN+rVV10 single point with Bader charges (30 atoms, 120 k-points): 23 s on 16 vCPUs (AMD EPYC)."]}}